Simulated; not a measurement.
{"formula": "Al2SbAs", "space_group": "P-4m2", "property": "point defect", "of": {"defect": "As vacancy"}, "method": {"name": "DD-RSH-CAM supercell at one k-point, with the atoms relaxed from where r²SCAN+rVV10 left them after a search in PBEsol, and corrected for its size, with r²SCAN+rVV10's changes of energy in a larger supercell of 96 atoms", "program": "Our DFT code for the hybrid's energies, with VASP 6.6.1 for the search and the defect's orbitals, our DFT code for the band gap and the permittivities, and pydefect 0.10.1 for the correction", "known_error": "Seven anion vacancies' levels were 0.2 eV from measured ones on average; those tests had no larger supercell and no relaxation in the hybrid. Those checks against measurement, and any on this hybrid's levels in the notes, took its energies from VASP, and weren't repeated with our DFT code's, which are used here."}, "notes": ["Charges from +3 to −3 were calculated, in a supercell of 48 atoms whose images lie 11.1 Å apart. There, at one mean-value k-point, away from Γ, VASP relaxed 19 defect structures with PBEsol, and then, with r²SCAN+rVV10, the best at each charge that the defect held. A relaxation stops, often at its first step in the second functional, once it is predicted to gain under 4 meV more in the first or 8 meV in the second, and that gain is counted. One that runs out of steps may have up to 50 meV left. The size correction (after Kumagai and Oba) uses a static permittivity of 11.0 to 11.2 by axis.", "The remaining notes are on the crystal's structure and ground state.", "Without spin–orbit coupling, a narrow gap in r²SCAN+rVV10 of a compound of Sb, Te, Hg or Tl can be too wide as well as too narrow.", "With spin–orbit coupling a gap in r²SCAN+rVV10 is usually too narrow, so it needn't be nearer the real one than the gap without."], "values": {"host_band_gap_eV": 1.44, "stable_charges": [1, -1], "transition_levels": [{"charges": "+1/-1", "above_valence_band_eV": null, "below_conduction_band_eV": null}]}, "structure": {"cell": {"a": 4.177, "c": 5.92}, "sites": [["Al", "2g", 0, 0.5, 0.2692], ["Sb", "1a", 0, 0, 0], ["As", "1c", 0.5, 0.5, 0.5]], "relaxed_in": "r²SCAN+rVV10", "starting_structure": "an ordered model of a disordered alloy, made by putting other elements into a structure from the Materials Project or the Crystallography Open Database and relaxing it with the learned potential PET-OMat"}, "ground_state": {"method": "r²SCAN+rVV10", "program": "our DFT code", "energy_above_hull_meV_per_atom": 37, "magnetic_order": "none"}, "notes_on_the_results": {"notes": ["VASP then relaxed the perfect cell and six of the defect's structures in DD-RSH-CAM, on the same lattice but without dispersion forces. The perfect cell's atoms moved by up to 0.01 Å, which gained 0.00 eV, and the defect's structures were given the same moves beforehand. The valence-band top is the perfect cell's highest level, moved by r²SCAN's step from its k-point to the true top. The gap of 1.44 eV is DD-RSH-CAM's by our DFT code on r²SCAN's structure, plus the 0.02 eV by which relaxing widened it at the cell's k-point. These values leave out spin–orbit coupling, which narrows the ground state's gap by 0.17 eV. DD-RSH-CAM's share of exact exchange falls from 100% at short range to 11% at long range, which is the inverse of the crystal's electronic permittivity, and is half way between at 0.4 Å. Our DFT code then relaxed each of VASP's DD-RSH-CAM supercells further, with its own PAW files, starting from VASP's spins, and sought no other spin. The hybrid's structures, energies and forces, the potentials for its size corrections and the perfect cell's moves, gain and levels are all our DFT code's. VASP's runs give only the shapes and heights of the defect's orbitals, which decide whether a state counts, and the atoms' shares of the spin.", "With r²SCAN+rVV10, VASP also relaxed the states that are stable or nearly so in a larger supercell, of 96 atoms whose images lie 14.5 Å apart, and corrected them likewise. That changed their energies by −0.02 eV at +1, −0.13 eV at 0, −0.31 eV at −1 and −0.37 eV at −2. DD-RSH-CAM wasn't run in that cell, and its energies at those charges are given the same changes. A still larger cell might move a level by up to as much again, either way.", "As the Fermi level rises through the gap, the defect's charge goes from +1 to −1.", "At a charge of +1, its 4 nearest Al (at first 2.50 Å away) move by up to 0.6 Å outwards and 0.4 Å inwards. At a charge of −1, its 4 nearest Al (at first 2.50 Å away) move about 0.35 Å inwards.", "Separate calculations, on this crystal or similar ones, suggest that, at a charge of +2, +1, 0, −1 or −2, the vacancy may have a lower structure than this search found, in which an atom of another element has left its own site for the empty one. So the values that this is estimated to change most aren't given, and others may be off by some tenths of an eV. The other values and notes are for the structures that were found, which may persist behind a barrier that wasn't calculated."]}, "run_times": {"this_property": ["Our DFT code, r²SCAN DFPT permittivity and Born charges with their ground state (4 atoms, 216 k-points, 1,000-point k-mesh for the density and further k-points of its own for the field's response): 42 s on 4 vCPUs (AMD EPYC).", "Our DFT code, RPA@r²SCAN dielectric matrix at one q-point with its ground state (4 atoms, 4 k-points, 927 empty bands, 150 eV screening cutoff): 6 s on 16 vCPUs (AMD EPYC).", "Our DFT code, DD-RSH-CAM single point (4 atoms, 245 k-points): 23 s on 16 vCPUs (AMD EPYC).", "Our DFT code, DD-RSH-CAM's screened stand-in single point with band energies (4 atoms, 245 k-points, bands at 4 k-points): 59 s on 16 vCPUs (AMD EPYC).", "Our DFT code, r²SCAN single point, 2 runs (4 atoms): 5 s (96 k-points) and 9 s (392 k-points) on 4 vCPUs (AMD EPYC).", "Our DFT code, r²SCAN single point with band energies, 3 runs (4 atoms): from 5 s (96 k-points, bands at 78 k-points) to 5 s (245 k-points, bands at 4 k-points) on 4 vCPUs (AMD EPYC), summing to 15 s.", "Our DFT code, HSE06 single point with band energies (4 atoms, 245 k-points, bands at 4 k-points): 29 s on 16 vCPUs (AMD EPYC).", "Our DFT code, r²SCAN DFPT Γ-point phonons, permittivity and Born charges with their ground state (4 atoms, 216 k-points, 1,000-point k-mesh for the density and further k-points of its own for the field's response): 54 s on 4 vCPUs (AMD EPYC).", "pydefect, finite-size charge corrections, 36 runs: 1 to 3 s each on 4 vCPUs, summing to 79 s.", "Our DFT code, DD-RSH-CAM single point of a supercell, 2 runs (1 k-point): 71 s (47 atoms) and 84 s (48 atoms) on 4 vCPUs (Intel Xeon).", "Our DFT code, DD-RSH-CAM further relaxation of a supercell's atoms, 7 runs (1 k-point): from 2.6 min (48 atoms, 3 steps) to 19 min (47 atoms, spin-polarised, 4 steps) on 4 vCPUs (Intel Xeon), summing to 57 min.", "Its runs, timed or not, include those on the perfect crystal, and the semilocal search for the defect's structures."]}}